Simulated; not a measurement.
{"formula": "Ba2Si3O8", "space_group": "P2_1", "property": "Seebeck coefficient against doping and temperature", "of": {"carriers": "holes"}, "method": {"name": "Boltzmann equation at a constant relaxation time, on HSE06's bands with spin–orbit coupling, as our own script fitted them to its levels and r²SCAN's", "program": "The DFT code and BoltzTraP2 26.3.1", "known_error": "In our only tests with gaps over 1 eV in r²SCAN, on three oxides and TiCoSb, whose gaps reach 2.2 eV, it fell short of all 14 measured coefficients, typically by a third. Our checks add no k-points between the lines that a note describes, so a value can occasionally be off by several times what they show, above all where many bands cross near an edge, as in a supercell."}, "notes": ["Each mass is that of one parabolic band with as many holes and the same conductivity or Seebeck coefficient.", "The values without an axis are for grains of all orientations side by side. In so low a symmetry the axes are the conductivity's principal ones, which are found anew at each doping and temperature.", "While one sign of carrier conducts, the coefficient depends on how the relaxation time changes with energy, and not on its length. The second set of values has scattering in proportion to the density of states, which in doped crystals missed measurements by more, nearly always falling short, and sometimes had the wrong sign.", "Doping only moves the Fermi level in the static crystal's bands, which is crude at 10²¹ per cm³. Phonon drag and polarons are left out, and whether the crystal can be so doped or so heated isn't calculated.", "The remaining notes are on the crystal's structure and ground state.", "The gap in r²SCAN is typically 20 to 30% too narrow, by our tests."], "caution": "Some of these results are doubtful; see the notes after them.", "structure": {"cell": {"a": 12.47, "b": 4.693, "c": 13.992, "beta": 93.49}, "sites": [["Ba", "2a", 0.0819, 0, 0.1107], ["Ba", "2a", 0.083, 0.9547, 0.6112], ["Ba", "2a", 0.356, 0.4678, 0.5308], ["Ba", "2a", 0.3568, 0.4554, 0.0329], ["Si", "2a", 0.1498, 0.0221, 0.3886], ["Si", "2a", 0.1506, 0.9311, 0.8884], ["Si", "2a", 0.2236, 0.4323, 0.7752], ["Si", "2a", 0.224, 0.5289, 0.2758], ["Si", "2a", 0.4715, 0.5256, 0.812], ["Si", "2a", 0.475, 0.5268, 0.3123], ["O", "2a", 0.0293, 0.9531, 0.4153], ["O", "2a", 0.0309, 0.0097, 0.9152], ["O", "2a", 0.1409, 0.6031, 0.8424], ["O", "2a", 0.1469, 0.356, 0.3475], ["O", "2a", 0.184, 0.8576, 0.2898], ["O", "2a", 0.1898, 0.1003, 0.7923], ["O", "2a", 0.213, 0.4494, 0.1659], ["O", "2a", 0.2135, 0.499, 0.6644], ["O", "2a", 0.2352, 0.9539, 0.9787], ["O", "2a", 0.2347, 0.9815, 0.4778], ["O", "2a", 0.3428, 0.49, 0.8272], ["O", "2a", 0.3457, 0.4971, 0.3253], ["O", "2a", 0.4649, 0.9468, 0.5886], ["O", "2a", 0.4657, 0.9443, 0.0901], ["O", "2a", 0.4962, 0.8587, 0.7855], ["O", "2a", 0.4986, 0.3592, 0.7136]], "relaxed_in": "r²SCAN", "starting_structure": "a calculated one from the Materials Project"}, "values": {"net_doping_per_cm3": [1e+18, 1e+19, 1e+20, 1e+21], "seebeck_coefficient_microvolt_per_K": {"300 K": [714, 516, 318, 127], "600 K": [769, 571, 372, 173], "900 K": [800, 601, 403, 203]}, "seebeck_coefficient_with_scattering_by_density_of_states_microvolt_per_K": {"300 K": [666, 467, 270, 90], "600 K": [746, 548, 350, 156], "900 K": [790, 591, 393, 197]}, "seebeck_coefficient_by_axis_microvolt_per_K": {"best conducting": {"300 K": [728, 530, 332, 135], "600 K": [771, 572, 374, 172], "900 K": [794, 595, 397, 195]}, "second": {"300 K": [672, 473, 276, null], "600 K": [null, null, null, null], "900 K": [null, null, null, null]}, "third": {"300 K": [741, 543, 344, 115], "600 K": [746, 547, 347, 137], "900 K": [785, 587, 388, 194]}}, "conductivity_over_relaxation_time_1e18_per_ohm_m_s": {"300 K": [0.00088, 0.0088, 0.085, 0.64], "600 K": [0.00047, 0.0047, 0.046, 0.4], "900 K": [0.00033, 0.0033, 0.032, 0.29]}, "conductivity_over_relaxation_time_by_axis_1e18_per_ohm_m_s": {"best conducting": {"300 K": [0.0015, 0.015, 0.14, 1.2], "600 K": [0.00083, 0.0082, 0.081, 0.71], "900 K": [0.00058, 0.0057, 0.057, 0.51]}, "second": {"300 K": [0.00076, 0.0076, 0.072, 0.45], "600 K": [null, null, null, null], "900 K": [null, null, null, null]}, "third": {"300 K": [0.00041, 0.0041, 0.04, 0.31], "600 K": [0.00023, 0.0023, 0.022, 0.17], "900 K": [0.00014, 0.0014, 0.014, 0.12]}}, "fermi_level_below_the_valence_band_top_eV": {"300 K": [-0.17, -0.11, -0.05, 0.02], "600 K": [-0.39, -0.27, -0.15, -0.03], "900 K": [-0.63, -0.45, -0.27, -0.08]}, "conductivity_mass_in_electron_masses": {"300 K": [32, 32, 33, 44], "600 K": [60, 60, 61, 71], "900 K": [86, 86, 87, 96]}, "seebeck_mass_in_electron_masses": {"300 K": [5.5, 5.5, 5.5, 4.9], "600 K": [4.2, 4.2, 4.2, 3.8], "900 K": [3.6, 3.6, 3.5, 3.3]}, "highest_power_factor_over_relaxation_time_1e10_W_per_m_K2_s": {"300 K": 1.3, "600 K": 1.2, "900 K": 1.2}, "doping_at_that_power_factor_per_cm3": {"300 K": 4e+20, "600 K": 8e+20, "900 K": 1e+21}, "seebeck_coefficient_at_that_power_factor_microvolt_per_K": {"300 K": 193, "600 K": 196, "900 K": 203}, "gap_of_these_bands_eV": 6.28}, "ground_state": {"method": "r²SCAN", "program": "dft", "energy_above_hull_meV_per_atom": 0, "magnetic_order": "none"}, "notes_on_the_results": {"notes": ["The holes are so heavy that they may hop rather than move in bands, which the calculation assumes.", "The bands are r²SCAN's, corrected by a fit to HSE06's own levels at 34 k-points. Near the edges the fit misses a point that is left out of it by about 4 meV, on average.", "The bands have a gap of 6.28 eV, against a gap of 5.20 eV in r²SCAN with spin–orbit coupling.", "The sums count the calculated bands' states within 1.2 eV of the band edges, with BoltzTraP2's limit on the Fermi function's argument (fd._FD_XMAX) set to 60. For the second set, our script finds the mean squared velocity at each energy in bins of 0.005 meV, on up to eight randomly shifted k-meshes.", "BoltzTraP2 interpolated the bands from 419 k-points that symmetry leaves distinct, and misses further points near the edges by about 1 meV. The crystal's lattice planes lie up to 14.0 Å apart, so each k-point near a band edge was put on a line of 16 across the zone, at right angles to those planes. As a check, the sums were repeated with lines of half as many, and with a Fourier series that is smoother from one line to the next, each time with other random shifts. That changes the given tables of Seebeck coefficients and conductivities by 5% or less, with a coefficient's size taken as at least 86 μV/K and at most 500. Any that it changes by over 5%, or doesn't give, is null, as is an axis's coefficient wherever its conductivity is. So is any mass or power factor that rests on one, or itself changes by over 10%, or whose best doping isn't settled.", "The highest power factor is sought among the dopings of 10¹⁷ to 10²¹ per cm³ that give the coefficient the carriers' own sign, and leave the Fermi level within 0.5 eV of the gap. At 900 K it is still rising at one of those limits."]}, "run_times": {"this_property": ["r²SCAN+SOC single point with band energies, 5 runs (52 atoms, 12 k-points): from 57 s (bands at 4 k-points) to 4.1 min (bands at 47 k-points) on 16 vCPUs (AMD EPYC), summing to 12 min.", "Gaussian-process model of a hybrid's correction to the bands, 3 runs: 1 to 2 s each on 4 vCPUs, summing to 5 s.", "HSE06+SOC single point with band energies, 5 runs (52 atoms, 6 k-points, bands at 6 k-points, light settings): 7.7 to 13 min each on 32 vCPUs (Intel Xeon), summing to 48 min.", "r²SCAN+SOC single point with band energies, 7 runs (52 atoms, 12 k-points): from 3.6 min (bands at 47 k-points) to 14 min (bands at 48 k-points) on 16 vCPUs (Intel Xeon), summing to 59 min.", "BoltzTraP2, band interpolation and Boltzmann transport, 3 runs (52 atoms, 66 bands): from 33 s (213 irreducible k-points) to 62 s (419 irreducible k-points) on 4 vCPUs (AMD EPYC), summing to 2.6 min.", "Together these used 45 vCPU-hours."]}}